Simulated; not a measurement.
{"formula": "Y2NiPd3Al4", "space_group": "P-4m2", "property": "electric field gradients and quadrupole couplings", "method": {"name": "r²SCAN", "program": "our DFT code", "known_error": "In our tests on 74 crystals, 83 quadrupole couplings of various elements lay typically 10% from the measured ones, and within 25% four times in five, though small ones can be far off."}, "notes": ["The gradients are for atoms at rest. Vzz is the tensor's principal value of largest size. A coupling is the size of eQVzz/h, for the isotope's tabulated quadrupole moment Q (Stone, IAEA, INDC(NDS)-0833, 2021). A site's number counts its element's sites in the structure's order.", "The gradient at Ni is less sure than the known error says. In our repeats of gradients over 0.3 × 10²¹ V/m² that passed our other checks, our DFT code's and VASP's sizes differed by over a quarter at 17 of 48 sites of Ni and 12 of 44 of Ir, against 4% of all others."], "caution": "Some of these results are doubtful; see the notes after them.", "values": {"sites": {"Y": {"Vzz_1e21_V_per_m2": 2.97, "asymmetry": 0.1}, "Ni": {"Vzz_1e21_V_per_m2": -0.12, "asymmetry": 0.0, "isotope": "61Ni", "quadrupole_coupling_size_MHz": 0.452, "highest_NQR_line_MHz": 0.226}, "Pd1": {"Vzz_1e21_V_per_m2": 4.67, "asymmetry": 0.0, "isotope": "105Pd", "quadrupole_coupling_size_MHz": 74.6, "highest_NQR_line_MHz": 22.4}, "Pd2": {"Vzz_1e21_V_per_m2": 2.5, "asymmetry": 0.11, "isotope": "105Pd", "quadrupole_coupling_size_MHz": 39.8, "highest_NQR_line_MHz": 11.9}, "Al1": {"Vzz_1e21_V_per_m2": -0.37, "asymmetry": 0.0, "Vzz_axis": "along c", "isotope": "27Al", "quadrupole_coupling_size_MHz": 1.33, "highest_NQR_line_MHz": 0.398}, "Al2": {"Vzz_1e21_V_per_m2": -0.34, "asymmetry": 0.0, "Vzz_axis": "along c", "isotope": "27Al", "quadrupole_coupling_size_MHz": 1.21, "highest_NQR_line_MHz": 0.364}, "Al3": {"Vzz_1e21_V_per_m2": -0.17, "asymmetry": 0.97, "isotope": "27Al", "quadrupole_coupling_size_MHz": 0.614, "highest_NQR_line_MHz": 0.163}}}, "structure": {"cell": {"a": 4.237, "c": 9.997}, "sites": [["Y", "2g", 0, 0.5, 0.2407], ["Ni", "1a", 0, 0, 0], ["Pd", "1b", 0.5, 0.5, 0], ["Pd", "2g", 0, 0.5, 0.636], ["Al", "1c", 0.5, 0.5, 0.5], ["Al", "1d", 0, 0, 0.5], ["Al", "2g", 0, 0.5, 0.8812]], "relaxed_in": "r²SCAN", "starting_structure": "a calculated one from the Alexandria database"}, "ground_state": {"method": "r²SCAN", "program": "our DFT code", "energy_above_hull_meV_per_atom": 69, "magnetic_order": "none"}, "notes_on_the_results": {"notes": ["By Löwdin's projections, Al1's p orbital along the axis of Vzz holds 0.84 electrons, and the two across it 0.74 each on average; Al2's p orbital along the axis of Vzz holds 0.83 electrons, and the two across it 0.74 each on average; Al3's p orbital along the axis of Vzz holds 0.81 electrons, and the two across it 0.83 each on average. These counts move charge from anions to cations, so they compare only between sites with like neighbours, and to about 0.03 electron. In our tests an imbalance of under 0.2 electron followed the gradient poorly.", "The gradient at Pd1 and Pd2 is what is left of large parts that cancel. In our repeats of gradients over 0.3 × 10²¹ V/m² that passed our other checks, our DFT code's and VASP's sizes differed by over a quarter at 3 of 36 sites of Pd and 12 of 55 of Pt.", "At Y, Ni, Pd1 and Pd2, a coarser mesh of k-points may change the gradient by up to a quarter, or by 0.04 × 10²¹ V/m² where it is small.", "Where the asymmetry is near 1, Vzz's sign and axis say little."]}, "run_times": {"this_property": ["Our DFT code, r²SCAN single point with electric field gradients (10 atoms, 2,250 k-points): 37 s on 16 vCPUs (Intel Xeon).", "Our DFT code, r²SCAN single point with electric field gradients (10 atoms, 1,024 k-points): 48 s on 4 vCPUs (Intel Xeon).", "Our DFT code, r²SCAN single point (10 atoms, 486 k-points): 35 s on 4 vCPUs (Intel Xeon).", "Together these used 15 vCPU-minutes."]}}